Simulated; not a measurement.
{"formula": "Ag2O3", "space_group": "Fdd2", "property": "point defect", "of": {"defect": "F on O's site", "site": ["O", "8a", 0, 0, 0.0864]}, "method": {"name": "r²SCAN supercell at one k-point, searched from several starting structures in PBEsol, corrected for its size, and set against HSE06's band edges", "program": "VASP 6.6.1, with our DFT code for the band edges and the permittivity, and pydefect 0.10.1 for the correction"}, "notes": ["Only the nearest neighbours are listed, so longer bonds may be left out.", "The remaining notes are on the crystal's structure and ground state.", "In our tests on oxides and fluorides of Cu or Ag that is beyond divalent, the gap in r²SCAN was typically 45 to 65% narrower than HSE06's, which may itself be too wide."], "caution": "Some of these results are doubtful; see the notes after them.", "values": {"host_band_gap_eV": 1.75, "stable_charges": [1, 0], "further_charges_may_be_stable": true, "transition_levels": [{"charges": "+1/0", "above_valence_band_eV": 1.47, "below_conduction_band_eV": 0.28}], "formation_energy_with_fermi_level_at_valence_band_top_eV": {"+1": -1.14, "0": 0.32}, "formation_energy_with_fermi_level_in_mid_gap_eV": -0.27, "growth_for_these_energies": {"chemical_potentials_from_elements_at_0_K_eV": {"F": -2.01, "O": 0.0}, "in_equilibrium_with": ["the phases into which the crystal would decompose, in its place", "solid AgO from the Materials Project", "solid AgF from our own calculations"]}, "unpaired_electrons": {"+1": 0, "0": 1}}, "structure": {"cell": {"a": 10.495, "b": 12.902, "c": 3.695}, "sites": [["Ag", "16b", 0.1175, 0.2035, 0], ["O", "8a", 0, 0, 0.0864], ["O", "16b", 0.0173, 0.3323, 0.1199]], "relaxed_in": "r²SCAN", "starting_structure": "a measured one from the Crystallography Open Database"}, "ground_state": {"method": "r²SCAN", "program": "our DFT code", "energy_above_hull_meV_per_atom": 86, "magnetic_order": "none"}, "notes_on_the_results": {"notes": ["Charges from +1 to −1 were calculated, in a supercell of 80 atoms whose images lie 10.5 Å apart. There, at one mean-value k-point, away from Γ, VASP relaxed ten defect structures with PBEsol, and then, with r²SCAN, the best at each charge that the defect held. A relaxation stops, often at its first step in the second functional, once it is predicted to gain under 4 meV more in the first or 8 meV in the second, and that gain is counted. One that runs out of steps may have up to 50 meV left. The size correction (after Kumagai and Oba) uses a static permittivity of 9.2 to 15.6 by axis. Of two sites it is on the one that is lowest at a charge of +1, by 0.49 eV in PBEsol. Its other charges were started only there, and on another site its levels may differ.", "Aligned by the mean electrostatic potential, HSE06's valence-band top lies 0.86 eV below r²SCAN's, and its conduction-band bottom 0.21 eV above r²SCAN's, whose gap is 0.68 eV with the supercell's settings. Unless it is said below, a deep level stays put while those edges move, so its depth changes by that edge's shift.", "At a charge of 0 the electron has a wide orbital made of the band's own states, so that electron's energy is counted from the conduction-band bottom, and moves with it from r²SCAN to HSE06.", "At a charge of +1, it has 2 Ag at 2.06 Å, where O had 2 Ag at 1.96 Å. At a charge of 0, with one unpaired electron and 41% of the atoms' spin on two Ag and two O, it has 2 Ag at 2.08 Å, where O had 2 Ag at 1.96 Å.", "By these energies the crystal can't form from O₂ at 1000 K and 1 bar (−1.10 eV for O), so, of the growths that its competing phases allow, the one that needs the least of that gas is taken, whether or not it is the best. These energies put the crystal 80 meV per atom above its competing phases of other formulas, so it is taken as level with them, which narrows the chemical potentials' range or fixes them.", "The following capture's numbers are only for information, and aren't settled, since a carrier has a wide orbital, which so small a cell confines. At a charge of 0 the defect can capture a hole from the valence-band top, which frees 1.47 eV. The atoms then move, by 0.6 amu^½ Å in mass-weighted distance, and give 0.06 eV to phonons, so the emission peaks at 1.41 eV. They relax too little within the cell for the phonons' energy to be told from noise, but by a classical estimate the band is 0.13 eV wide at half its height at 300 K. As it came, that energy is 50 meV, for a Huang–Rhys factor of 1.1, which is only for information. The two states' parabolas cross 9.0 eV up, which is the classical barrier to capture without light. Any error in HSE06's gap passes into these energies.", "Not every starting structure settled in the search for a distortion that traps an electron at a charge of +1, so a lower state at a charge of 0 may have been missed. At a charge of −1 the extra electrons spread widely from each of the search's usual starting structures that settled in PBEsol, whose conduction band lies too low. So three distorted starting structures were relaxed again at a k-point where that band lies 0.29 eV higher. None gave a settled structure with those electrons localised in the gap. A DX centre isn't ruled out.", "With the Fermi level at the valence-band top, the formation energy is 2.10 eV at a charge of −1. By these runs that charge is never stable, and in a larger cell the defect may not keep it.", "With the Fermi level less than 1.14 eV above the valence-band top its energy is below zero, so it would form until it had pushed the Fermi level back. No growth is in equilibrium with so unstable a crystal. Its own atoms' chemical potentials are on average 0.08 eV higher than those that are used, and one element's may be many times that, which would shift the formation energies, but not the levels."], "on_the_method": {"known_error": "Twenty donors' levels were 0.15 eV from measured ones on average, but the seven deeper than 0.1 eV were 0.4 off and the worst 1.4; formation energies were 0.5 eV off for Schottky and Frenkel pairs, nearly all in halides, and a like calculation of neutral oxygen vacancies was 0.8 eV off."}}, "run_times": {"this_property": ["Our DFT code, r²SCAN single point (10 atoms, 81 k-points): 11 s on 4 vCPUs (AMD EPYC).", "Our DFT code, HSE06 single point with band energies (10 atoms, 192 k-points, bands at 5 k-points): 1.9 min on 16 vCPUs (AMD EPYC).", "Our DFT code, r²SCAN single point with band energies (10 atoms, 192 k-points, bands at 4 k-points): 13 s on 4 vCPUs (AMD EPYC).", "Our DFT code, r²SCAN DFPT Γ-point phonons, permittivity and Born charges with their ground state (10 atoms, 192 k-points, further k-points of its own for the field's response): 2.8 min on 4 vCPUs (Intel Xeon Platinum 8488C).", "pydefect, finite-size charge corrections, 12 runs: 2 to 3 s each on 4 vCPUs, summing to 27 s.", "Its runs, timed or not, include those on the perfect crystal, and any on an element, but not those behind its hull of competing phases."]}}